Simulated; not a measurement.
{"formula": "Sr2ScZrO6", "space_group": "C2/m", "property": "relaxed structure and formation energy", "method": {"name": "r²SCAN", "program": "dft", "known_error": "On oxides and halides in our tests, it missed measured formation enthalpies by 0.07 eV per atom and volumes by 1% on average. Its competing phases and elements may have used any of our builds. Put on one zero, their energies agreed within 0.13 meV per atom in nine of ten, but about one magnetic run in fifty ended in another state."}, "notes": ["A learned potential took the relaxation's first steps, and DFT finished it. No distortion of lower symmetry was looked for, except any that an order of spins or orbitals brings, so the crystal may be unstable against one.", "The hull is built from a list of measured and predicted phases of these elements, in the same method. Most of those were relaxed by a learned potential and then loosely by DFT, which in a few left the potential's cell as it was.", "In our tests the cohesive energies of 22 transition metals missed by 0.4 eV per atom on average, and a compound carries its elements' errors in proportion.", "The states at the Fermi level are averaged over about 0.1 eV.", "A label such as O1 counts that element's sites, in the structure's order.", "Our list of phases has no other structure of this formula, so none was compared.", "r²SCAN can give a metal moments that are too large, or that the real one lacks, and can choose the wrong order."], "caution": "Some of these results are doubtful; see the notes after them.", "values": {"formation_energy_eV_per_atom": -3.3, "energy_above_hull_meV_per_atom": 87, "cohesive_energy_eV_per_atom": 6.34, "band_gap_eV": 0.0, "states_at_fermi_level_per_eV_per_atom": 0.62, "unenhanced_sommerfeld_coefficient_mJ_per_K2_per_mol_of_atoms": 1.47, "density_g_per_cm3": 4.89, "volume_Å3_per_atom": 13.83, "magnetic_order": "ferromagnetic", "kind_of_order_is_decided_in_this_method": true, "net_moment_μB_per_formula_unit": 1.0, "dimensions_of_bonding": 3, "is_polar": false, "nearest_neighbours_Å": {"Zr–O": 2.08, "Sc–O": 2.09, "Sr–O": 2.52}, "neighbours": {"Sr": "11 O at 2.52 to 3.18 Å [1 more O at 3.31 Å]", "Sc": "6 O (4 at 2.09 and 2 at 2.10 Å) [ScO₆ octahedron]", "Zr": "6 O (4 at 2.08 and 2 at 2.09 Å) [ZrO₆ octahedron]", "O1": "1 Zr at 2.09 Å, 1 Sc at 2.10 Å (Zr–O–Sc 155°) and 3 Sr (1 at 2.52 and 2 at 2.94 Å)", "O2": "1 Zr at 2.08 Å, 1 Sc at 2.09 Å (Zr–O–Sc 161°) and 4 Sr (2 at 2.64, 1 at 3.17 and 1 at 3.18 Å)"}, "shortest_distances_of_other_pairs_Å": {"Sr–Sc": 3.52, "Sr–Zr": 3.52}, "lowest_mixture_of_other_formulas": [{"formula": "SrZrO3", "space_group": "Pnma", "share_of_atoms": 0.5, "formation_energy_eV_per_atom": -3.592, "structure_is_from": "the Materials Project"}, {"formula": "SrSc2O4", "space_group": "Pnma", "share_of_atoms": 0.35, "formation_energy_eV_per_atom": -3.647, "structure_is_from": "the Materials Project"}, {"formula": "SrO2", "space_group": "C2/c", "share_of_atoms": 0.15, "formation_energy_eV_per_atom": -2.097, "structure_is_from": "OQMD"}], "energy_above_that_mixture_meV_per_atom": 87}, "structure": {"cell": {"a": 10.032, "b": 5.801, "c": 5.831, "beta": 125.38}, "sites": [["Sr", "4i", 0.2504, 0, 0.7594], ["Sc", "2a", 0, 0, 0], ["Zr", "2d", 0, 0.5, 0.5], ["O", "4i", 0.2504, 0, 0.327], ["O", "8j", 0.0416, 0.2502, 0.7912]], "relaxed_in": "r²SCAN", "before_relaxation": {"source": "a calculated one from the Alexandria database", "space_group": "C2/m", "cell": {"a": 10.127, "b": 5.861, "c": 5.881, "beta": 125.34}, "sites": [["Sr", "4i", 0.2504, 0, 0.7614], ["Sc", "2a", 0, 0, 0], ["Zr", "2d", 0, 0.5, 0.5], ["O", "4i", 0.2501, 0, 0.3307], ["O", "8j", 0.0441, 0.2497, 0.7941]]}}, "notes_on_the_results": {"notes": ["Through its 11 O, Sr shares faces with 4 Sr, 3 Sc and 3 Zr, edges with 2 Sr, 1 Sc and 1 Zr, and corners with 10 Sr. Through its 6 O, Sc shares faces with 6 Sr, edges with 2 Sr, and corners with 6 Zr. Through its 6 O, Zr shares faces with 6 Sr, edges with 2 Sr, and corners with 6 Sc.", "The formation energy is relative to fcc Sr (ferromagnetic in r²SCAN, unlike the real metal; the moments lower that metal by about 8 meV per Sr atom), hcp Sc (ferromagnetic in r²SCAN, unlike the real metal; the moments lower that metal by about 40 meV per Sc atom), ω-Zr (lower in r²SCAN than its usual form) and O₂ molecules.", "The SrO₂ in the mixture lies 9 meV per atom below a measured form, which is in space group I4/mmm (COD 1010114).", "The crystal's carriers and moments are those of holes in its anions' p bands. A functional without exact exchange spreads such holes too far, and so can a hybrid on the same symmetric structure. A real crystal would probably trap them, on single anions or in bonds between two, and not be a magnetic metal."]}, "run_times": {"relaxation_and_ground_state": ["The learned potential PET-MAD, first guess at the structure, which DFT may not use (10 atoms): 14 s on 4 vCPUs (AMD EPYC).", "r²SCAN single point, 7 runs (10 atoms): from 6 s (5×5×5 k-mesh, light settings) to 18 s (5×5×5 k-mesh, spin-polarised, light settings) on 4 vCPUs (AMD EPYC), summing to 83 s.", "r²SCAN single point, 15 runs: from 10 s to 27 s (both of those: 20 atoms, 64 k-points, spin-polarised, light settings) on 16 vCPUs (AMD EPYC), summing to 3.5 min.", "r²SCAN relaxation, 2 runs (10 atoms): 17 s (300 k-points, spin-polarised, 5 steps) and 17 s (9×9×9 k-mesh, 4 steps) on 16 vCPUs (AMD EPYC).", "r²SCAN single point with band energies, 2 runs (10 atoms, 9×9×9 k-mesh, spin-polarised): 23 s (bands at 10 k-points) and 26 s (bands at 453 k-points) on 16 vCPUs (AMD EPYC).", "Together these used 84 vCPU-minutes."]}}